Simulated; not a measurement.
{"title": "F• breaking the Si–Si dimer bond of (*Si)₂(*SiH)SiF, on Si(100)-(2×1), with one H on each dimer atom", "sort": "a radical's attack on a dimer bond", "process": "chemical etching, by neutral molecules or atoms in a vacuum, with no ions, light or solvent", "equation": "(*Si)₂(*SiH)SiF + F(g) → (*Si)₂SiF₂ + *SiH•", "notation": "A star marks an atom that is bound to the rest of the solid, a dot a dangling bond, and (g) one molecule or atom in the gas.", "surface": "Si(100)-(2×1), with one H on each dimer atom. On the reacting Si atom, F took the place of H.", "molecules": ["F, fluorine atom"], "series": [{"series": "A radical breaks one of a surface atom's bonds (the etchant: F; the surface: Si(100)-(2×1), with one H on each dimer atom; the site: 1; the atom's end groups: F; the atom's bonds to the solid: 3; the atom that the radical attacks: the reacting one; the kind of bond: one to the solid)", "what_changes": "the bond", "here": "to *SiH (a dimer bond)"}, {"series": "A radical breaks one of a surface atom's bonds (the etchant: F; the atom's end groups: F; the atom's bonds to the solid: 3; the atom that the radical attacks: the reacting one; the kind of bond: one to the solid)", "what_changes": "the surface and its site, and where an atom has unlike bonds the one that breaks", "here": "Si(100)-(2×1), with one H on each dimer atom; site 1; (*Si)₂(*SiH)SiF; bond to *SiH (a dimer bond)"}, {"series": "A radical breaks one of a surface atom's bonds (the etchant: F; the surface: Si(100)-(2×1), with one H on each dimer atom; the site: 1; the atom's end groups at first: F; the atom that the radical attacks: the reacting one; the kind of bond: one to the solid; the earlier steps' gas: HF)", "what_changes": "the number of earlier steps on that atom, and where an atom has unlike bonds the one that breaks", "here": "0, (*Si)₂(*SiH)SiF, bond to *SiH (a dimer bond)"}, {"series": "A radical breaks one of a surface atom's bonds (the etchant: X; the surface: Si(100)-(2×1), with one H on each dimer atom; the site: 1; the bond: to *SiH (a dimer bond); the atom's end groups: X; the atom's bonds to the solid: 3; the atom that the radical attacks: the reacting one)", "what_changes": "the halogen X", "here": "F"}], "method": {"slab": "The slab was cut from the bulk crystal, with 7 atomic layers and an H-capped back. The lowest 2 layers and their H are held. For this record DFT relaxed all but the 32 held atoms of the slab's 80 (Si₅₆H₂₃F), in a periodic cell of 10.87 by 10.87 Å at 90° (1.18 nm²) that is 25 Å high.", "dft": "Plane-wave PAW DFT, with a cutoff of 570 eV (around which the plane waves fade out), a 2×2 mesh of k-points shifted from Γ by 0.5 and 0.5 of a step, Gaussian smearing of 0.01 eV and a dipole correction. Each gas is one molecule in a box, at the same cutoff. Structures were converged on r²SCAN+rVV10's own forces, to 0.03 eV/Å unless a doubt says otherwise, by our optimiser, in which a learned potential only chooses the next point. Each energy is then a single point with a search for lower electronic states, magnetic ones included. The values in HSE06-D3(BJ), rev-vdW-DF2, RPBE and ωB97M-V are such single points on r²SCAN+rVV10's structures, and not those methods' own minima or saddles. RPBE has no dispersion term, so can put a state that dispersion binds, as it does a large adsorbed molecule, far too high.", "search": "Paths were searched with the potential PET-MAD (PET-MAD-S 1.6, learned from r²SCAN without spin), with D3(BJ) added. From 1 choice of reacting atoms it relaxed 96 poses with the bonds half made, tried to climb from 6 of them to saddles, and drove the bonds from 26 other starts, and found 3 paths, repeats included. One of the lowest paths was then tried in DFT. A path, or another reaction altogether, may exist. Beside those counts, a second search from 23 new starts, with another learned potential, offered DFT no further path. Paths that begin after some other reaction were refused. Products with no other broken bond were also sought from every side of the bond. In a further try DFT led the etchant to the bond along 5 open lines, which PET-MAD had helped to choose. On a line, one of the etchant's atoms was held near points 0.2 Å apart while the rest relaxed roughly, and was then let go. Saddles were sought freely from the humps of any line that ended as asked. Of 5 starts, 2 gave the step's new bonds with no other change, and 3 took the etchant to another atom or bond. That gave no whole path that could be used.", "zero_point_terms": "They are harmonic, from the vibrations of 9 atoms at and around the reacting bonds, with all the others held.", "warnings": "The optimiser's points go through the program's interface for dynamics, which can warn of a trajectory's energy whenever the search jumps to an unrelated structure. A real change of electronic state at a given structure shows against its single point, and is then listed as a doubt."}, "known_errors": ["For five abstractions of H from silanes and germane by H or Br atoms in the gas, whose measured activation energies are 0.03 to 0.22 eV, r²SCAN+rVV10 and HSE06-D3(BJ) gave no barrier, and CCSD(T) on r²SCAN+rVV10's paths was 67% too low, so all missed our mark. The highest step of one atom's removal didn't predict the measured activation energies of eight whole etches of Si and SiO₂, and missed our mark. Three of those, all by halogens or their atoms, had a stage for which no path to a stable product was found, and the other five were off by 0.8 eV on average (about 80%).", "In a random 44 steps with a whole barrier, a harder search from another seed moved that by a mean 0.04 eV (3%), and lowered no highest saddle by over 0.05 eV, but in two it found only a barrier 0.3 or 0.5 eV (5 or 48%) higher. Of eight with a partial or stray path, it lowered one by 1.05 eV (75% of those barriers' mean). Of 11 with no barrier, it gave a saddle in one. ", "Energies are electronic ones, extrapolated to no smearing, with no zero-point, thermal or entropy terms and no spin–orbit coupling. They hold for this slab and coverage, and the slab's size wasn't varied for this case.", "So the lack of a path doesn't show that this step is hard."], "doubts": ["Semilocal DFT spreads an unpaired electron too widely, which usually lowers a radical's barriers, and can remove them.", "This is the flat monohydride, whereas a wafer that was last cleaned in HF is rougher and richer in H.", "Some of these results are doubtful; see the notes after them."], "reacting_bonds": {"mechanism_searched": "The radical binds to the reacting Si atom, and the bond parts. An attack on the bond's other atom is another step.", "where_the_product's_search_began": "directly", "bonds_to_form": ["Si49–F81"], "bonds_to_break": ["Si49–Si52"]}, "outcome": "No path for this step was found, so the barrier is unknown. The search ended thus: “The etchant had already reacted where the path began.” The product is the lowest that a separate search with the potential found, relaxed by DFT. One line along which DFT led the etchant ended with the step's bonds made and parted, but only after the etchant had bound to another atom and been led on from there.", "values": [{"quantity": "barrier", "definition": "No path was found.", "eV": null}, {"quantity": "reaction energy", "definition": "The energy of the surface after the step less that of the reactants apart. It's negative where the step releases energy.", "eV": {"r²SCAN+rVV10": -4.06, "HSE06-D3(BJ)": -3.83, "rev-vdW-DF2": -4.12, "RPBE": -3.58, "ωB97M-V": -3.93}, "agreement": "The slab's 4 methods with dispersion agree on the sign, and span 0.29 eV, or 7% of r²SCAN+rVV10's value. RPBE, without dispersion, has the same sign as r²SCAN+rVV10.", "zero_point_term_to_add_eV": {"r²SCAN+rVV10": 0.04}}], "states": {"about": "All of these are r²SCAN+rVV10's, unless a key names another method. An atom's number is its place in the cell, and a bonded neighbour is any atom within about 1.3 times the sum of the covalent radii, which at a saddle can be a mere contact. Energies count from the surface before the step, with any arriving gas far away. Stiff vibrations are the harmonic ones above 1300 cm⁻¹, of the atoms around the reacting bonds alone. Bader's charges are left out where their basins were doubtful, and on a slab with covalent bonds between like atoms, where their signs can mislead. Löwdin's are on another scale, and are too positive by the electrons that their orbitals miss, as their mean shows. Atoms' moments are Hirshfeld's. A slab's gap and edges are those of the whole thin slab at its k-points, surface states and underside included, so they aren't the material's own. Those points omit Γ, so they can overstate even the slab's gap, and serve only to compare states. The dipole is the whole cell's, and is positive where its positive end is on top.", "in_order": [{"state": "the surface before the step", "is": "a minimum", "lengths_Å": {"Si49–Si52": 2.41}, "stiff_vibrations_per_cm": [2159], "bonded_neighbours_Å": {"Si49": "F80 1.61, Si48 2.35, Si41 2.35, Si52 2.41", "Si52": "H75 1.49, Si43 2.35, Si44 2.35, Si49 2.41"}, "loewdin_charges_e": {"Si49": 0.7, "Si52": 0.12, "mean of all atoms": 0.04}, "gap_eV": {"r²SCAN+rVV10": 1.65, "HSE06-D3(BJ)": 2.08}, "band_edges_from_the_vacuum_eV": {"r²SCAN+rVV10": {"highest_filled": -5.43, "lowest_empty": -3.78}, "HSE06-D3(BJ)": {"highest_filled": -5.68, "lowest_empty": -3.6}}, "dipole_e_Å": -0.09}, {"state": "the arriving gas", "is": "an atom of F", "bonded_neighbours_Å": {"F81": "none"}, "loewdin_charges_e": {"F81": 0.0, "mean of all atoms": 0.0}, "moments_muB": {"molecule": 1.0, "F81": 1.0}}, {"state": "the surface after the step", "is": "a minimum", "energy_eV": -4.06, "lengths_Å": {"Si49–F81": 1.6, "Si49–Si52": 3.76}, "stiff_vibrations_per_cm": [2171], "bonded_neighbours_Å": {"Si49": "F81 1.60, F80 1.61, Si41 2.35, Si48 2.35", "Si52": "H75 1.49, Si44 2.31, Si43 2.31", "F81": "Si49 1.60"}, "loewdin_charges_e": {"Si49": 1.22, "Si52": 0.15, "F81": -0.47, "mean of all atoms": 0.04}, "moments_muB": {"cell": 1.0, "Si52": 0.59}, "gap_eV": {"r²SCAN+rVV10": 1.25, "HSE06-D3(BJ)": 1.61}, "band_edges_from_the_vacuum_eV": {"r²SCAN+rVV10": {"highest_filled": -5.23, "lowest_empty": -3.97}, "HSE06-D3(BJ)": {"highest_filled": -5.42, "lowest_empty": -3.81}}, "dipole_e_Å": -0.1}]}, "structures": {"about": "Positions in Å of the reacting groups and the atoms that hold them, with the vacuum along +z. The minima and saddles are r²SCAN+rVV10's. The slab is periodic in its plane, so two bonded atoms may be printed a cell apart.", "the surface before the step": "Si41 4.15 6.73 13.72; Si43 4.01 1.43 13.73; Si44 6.72 4.15 13.73; Si48 1.43 4.00 13.72; Si49 3.23 4.92 14.92; Si52 4.94 3.21 14.94; H75 5.30 2.86 16.35; F80 2.83 5.33 16.43", "the surface after the step": "Si41 4.15 6.76 13.73; Si43 4.02 1.38 13.72; Si44 6.77 4.14 13.72; Si48 1.39 4.00 13.73; Si49 2.66 5.49 15.02; Si52 5.32 2.84 14.96; H75 5.82 2.33 16.27; F80 1.61 6.54 15.64; F81 3.31 4.85 16.33"}, "notes_on_the_results": {"doubts": ["One of the potential's lowest adsorbed complexes reacted as DFT relaxed it, by this step or another, so there may be a way with no barrier."]}, "run_times": ["r²SCAN+rVV10 relaxation, with the learned potential PET-MAD choosing the steps, 11 runs (80 to 81 atoms): 25 to 1,300 s each on 16 vCPUs (AMD EPYC, Intel Xeon).", "r²SCAN+rVV10 single point, with a search for lower electronic states, 11 runs (80 to 81 atoms): 44 to 280 s each on 16 vCPUs (AMD EPYC, Intel Xeon).", "search for the step's paths with the learned potential PET-MAD and D3(BJ), 2 runs (81 atoms): 636 to 1,409 s each on 16 vCPUs (AMD EPYC, Intel Xeon).", "starts for a second search with the learned potential PET-MAD and D3(BJ), 2 runs (81 atoms): 61 to 125 s each on 8 vCPUs (AMD EPYC, Intel Xeon).", "searches for saddles and their ends with a learned potential, and not DFT, 2 runs (81 atoms): 16 to 30 s each on one shared H100.", "r²SCAN+rVV10 relaxation of a molecule in the DFT code, with the learned potential PET-MAD choosing the steps (1 atoms): 19 s on 8 vCPUs (AMD EPYC).", "r²SCAN+rVV10 single point of a molecule in the DFT code, with a search for lower electronic states (1 atoms): 22 s on 8 vCPUs (AMD EPYC).", "r²SCAN+rVV10 search for saddles and their ends in the DFT code, with the learned potential PET-MAD choosing the steps, 2 runs (81 atoms): 1,223 to 3,153 s each on 16 vCPUs (AMD EPYC).", "search for the lowest product with the learned potential PET-MAD and D3(BJ), 2 runs (81 atoms): 136 to 175 s each on 16 vCPUs (AMD EPYC, Intel Xeon).", "rev-vdW-DF2 single point of a molecule in the DFT code, with a search for lower electronic states (1 atoms): 17 s on 8 vCPUs (AMD EPYC).", "RPBE single point of a molecule in the DFT code, with a search for lower electronic states (1 atoms): 8 s on 8 vCPUs (AMD EPYC).", "HSE06-D3(BJ) single point of a molecule in the DFT code, with a search for lower electronic states (1 atoms): 10 s on 8 vCPUs (AMD EPYC).", "ωB97M-V single point of a molecule in the DFT code, with a search for lower electronic states (1 atoms): 30 s on 8 vCPUs (AMD EPYC).", "rev-vdW-DF2 single point, with a search for lower electronic states, 3 runs (80 to 81 atoms): 32 to 76 s each on 16 vCPUs (AMD EPYC).", "RPBE single point, with a search for lower electronic states, 3 runs (80 to 81 atoms): 26 to 65 s each on 16 vCPUs (AMD EPYC, Intel Xeon).", "HSE06-D3(BJ) single point, with a search for lower electronic states, 3 runs (80 to 81 atoms): 14 to 17 s each on one H200.", "ωB97M-V single point, with a search for lower electronic states, 3 runs (80 to 81 atoms): 32 to 39 s each on one H200.", "r²SCAN+rVV10 force constants by finite differences in the DFT code, 4 runs (80 to 81 atoms): 251 to 2,094 s each on 16 vCPUs (AMD EPYC, Intel Xeon).", "r²SCAN+rVV10 force constants by finite differences in the DFT code (1 atoms): 24 s on 8 vCPUs (AMD EPYC).", "search for open lines to the bond with the learned potential PET-MAD and D3(BJ) (81 atoms): 944 s on 16 vCPUs (AMD EPYC).", "r²SCAN+rVV10 search for a direct attack in the DFT code, with the learned potential PET-MAD choosing the steps, 5 runs (81 atoms): 1,249 to 3,930 s each on 16 vCPUs (AMD EPYC, Intel Xeon).", "search for an intact product with the learned potential PET-MAD and D3(BJ) (81 atoms): 227 s on 16 vCPUs (AMD EPYC)."]}